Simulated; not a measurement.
{"material": "CaZnSi", "space_group": "P6_3/mmc (194)", "method": "Plane-wave PAW DFT in our DFT code, on a perfect, fully ordered crystal, which may really be disordered, or stable only at another pressure or temperature. The main method, r²SCAN, relaxed it at 0 K within its space group, and searched its primitive cell for a lower electronic or magnetic state. Its Fermi surface is in r²SCAN, PBEsol, LAK (the meta-GGA of Lebeda, Aschebrock and Kümmel) and HSE06, all from that structure and any moments, with no further search. Spin–orbit coupling is left out unless it's named. The interpolated bands were cut into sheets at a row of energies, for a thermal mean at 295 K, and Chambers's formula was summed over the electrons' semiclassical orbits on them, without magnetic breakdown. Except in any section on phonons, the scattering isn't calculated. Every state is assumed to have either the same mean free path λ or the same relaxation time, whose size then cancels from the weak-field Hall coefficient.", "definitions": "The Hall tensor R is that of E = (R B) × J, and is negative for electrons. Its mean is a third of its trace. The Hall density is 1/|eR|, from that mean, and counts the carriers only for a single round pocket. ρλ is the resistivity times an equal path, and its mean is that of the mean conductivity. The Hall mobility is the size of the mean R over the mean resistivity, so in an anisotropic metal it mixes directions. It's left out where the anisotropy is extreme, or puts it above the mobility for every choice of axes. The ballistic conductance is per area of the named plane. x lies along a, y in the plane of a and b, and z at right angles to both.", "tests": "Our tests, as shares of a Hall tensor's largest component (or of 0.5e-10 m³/C, if that is more), for assumed scattering: in the main method, finer meshes and sheets moved about 4,000 metals' tensors at 0 K by a median 0.3%, about one in 100 by over 10%, and the worst by 56%. Our own sum over the triangles stands in for the orbits where the usual sheets failed, where ρλ differs over tenfold between directions, or where the tensors at 0 and 295 K lie very far apart. In PBEsol, VASP with BoltzTraP2 repeated 131 cells of up to 8 atoms within a median 2.5% for equal paths and 5% for equal times, though a tenth were over about 20% off, and the worst 73%. The finer settings moved the mean transverse magnetoresistance at 100 T nm by a median 0.3% of itself and up to 20%, where it's over 0.001%. HSE06's k-mesh is twice as coarse as the others', and neither it nor the phonons' meshes were tested.", "lab_check": "Our Hall coefficients missed their lab check, which was fixed beforehand for equal paths. In 15 nonmagnetic compounds at room temperature, two of them silicides and none an aluminide, the main method's differed from the measured ones by a median 59%, with one sign wrong, and 5 of 14 elements' signs were wrong too. For equal times the compounds' differed by 57%, with no sign wrong. With the phonons' own scattering they differed by 39%, with no sign wrong, in the 14 that gave a value. Most of the measurements are of films or were read off figures, and three doubtful ones were left out. Other studies of three of our worst misses, which we looked for only afterwards, differ from those used by up to tenfold and lie nearer to ours, so these figures may overstate our errors up to twofold.", "series": ["Crystals in P6_3/mmc with 2 Si, 2 Zn and 2 X in the primitive cell: Hall coefficients", "Crystals in P6_3/mmc with 2 Ca, 2 Zn and 2 X in the primitive cell: Hall coefficients"], "doubts": ["Some of these results are doubtful; see the notes after them."], "with_the_phonons'_scattering": "Its phonons weren't calculated, so its stability is unchecked too.", "Hall_coefficient_at_295_K_for_assumed_scattering_1e-10_m3_C": {"r²SCAN": {"equal_mean_free_paths": {"field along a": -64.8, "field along c": 42.2, "mean": -29.1}, "equal_relaxation_times": {"field along a": 25.7, "field along c": 177.0, "mean": 76.0}}, "PBEsol": {"equal_mean_free_paths": {"field along a": -37.3, "field along c": 22.1, "mean": -17.5}, "equal_relaxation_times": {"field along a": 6.74, "field along c": 97.0, "mean": 36.8}}, "LAK": {"equal_mean_free_paths": {"field along a": -105.0, "field along c": 75.9, "mean": -44.6}, "equal_relaxation_times": {"field along a": 80.5, "field along c": 319.0, "mean": 160.0}}, "HSE06": {"equal_mean_free_paths": {"field along a": -145.0, "field along c": 132.0, "mean": -52.4}, "equal_relaxation_times": {"field along a": 79.2, "field along c": 449.0, "mean": 203.0}}}, "its_mean_for_equal_paths": {"sign": "All 4 methods with a value have it negative, though they share that assumption.", "range_across_methods_1e-10_m3_C": 34.9, "as_percent_of_their_mean_size": 97.0, "equal_times_give_the_opposite_sign_in": ["r²SCAN", "PBEsol", "LAK", "HSE06"]}, "by_band_in_r²SCAN_for_equal_paths": {"about": "The bands near the Fermi level, upwards in energy, but for those with next to no part. Two that a screw axis sticks together on a face of the zone count as one.", "bands": [{"percent_of_the_conductivity": 43.4, "part_of_the_mean_Hall_coefficient_1e-10_m3_C": 38.5}, {"percent_of_the_conductivity": 56.6, "part_of_the_mean_Hall_coefficient_1e-10_m3_C": -67.6}]}, "magnetoresistance": {"about": "The rise of the resistivity in a field, in % and to no finer than 0.001, for equal paths. It depends only on the field times the path. A mean is over fields and currents along x, y and z. These values have no lab check.", "transverse_mean": {"r²SCAN": {"100 T nm": 1.7, "1000 T nm": 110.0}, "PBEsol": {"100 T nm": 1.4, "1000 T nm": 81.0}, "LAK": {"100 T nm": 2.2, "1000 T nm": 150.0}, "HSE06": {"100 T nm": 2.7, "1000 T nm": 170.0}}, "longitudinal_mean": {"r²SCAN": {"100 T nm": 0.18, "1000 T nm": 3.8}, "PBEsol": {"100 T nm": 0.23, "1000 T nm": 4.8}, "LAK": {"100 T nm": 0.15, "1000 T nm": 2.9}, "HSE06": {"100 T nm": 0.2, "1000 T nm": 3.4}}, "in_r²SCAN_at_100_T_nm": {"field along x": {"current along x": 0.2, "current along y": 1.2, "current along z": 2.1}, "field along y": {"current along x": 1.2, "current along y": 0.2, "current along z": 2.1}, "field along z": {"current along x": 1.7, "current along y": 1.7, "current along z": 0.14}}}, "Fermi_surface": {"r²SCAN": {"rho_lambda_1e-16_ohm_m2": {"along a": 91.0, "along c": 91.6, "mean": 91.2}, "mean_speed_1e5_m_s": 4.42, "ballistic_conductance_1e15_S_m2": {"(0001)": 0.0791, "(10-10)": 0.0815, "(11-20)": 0.0818, "(10-11)": 0.0822}}, "PBEsol": {"rho_lambda_1e-16_ohm_m2": {"along a": 60.6, "along c": 55.9, "mean": 58.9}, "mean_speed_1e5_m_s": 4.59, "ballistic_conductance_1e15_S_m2": {"(0001)": 0.126, "(10-10)": 0.123, "(11-20)": 0.124, "(10-11)": 0.126}}, "LAK": {"rho_lambda_1e-16_ohm_m2": {"along a": 140.0, "along c": 161.0, "mean": 146.0}, "mean_speed_1e5_m_s": 4.1, "ballistic_conductance_1e15_S_m2": {"(0001)": 0.0468, "(10-10)": 0.0525, "(11-20)": 0.0526, "(10-11)": 0.0521}}, "HSE06": {"rho_lambda_1e-16_ohm_m2": {"along a": 182.0, "along c": 177.0, "mean": 180.0}, "mean_speed_1e5_m_s": 4.13, "ballistic_conductance_1e15_S_m2": {"(0001)": 0.0405, "(10-10)": 0.0409, "(11-20)": 0.041, "(10-11)": 0.0416}}}, "at_0_K": {"Hall_coefficient_1e-10_m3_C": {"r²SCAN": {"equal_mean_free_paths": {"field along a": -71.1, "field along c": 36.1, "mean": -35.4}, "equal_relaxation_times": {"field along a": 24.3, "field along c": 184.0, "mean": 77.7}}, "PBEsol": {"equal_mean_free_paths": {"field along a": -39.1, "field along c": 22.9, "mean": -18.5}, "equal_relaxation_times": {"field along a": 5.54, "field along c": 100.0, "mean": 37.2}}, "LAK": {"equal_mean_free_paths": {"field along a": -133.0, "field along c": 51.5, "mean": -71.5}, "equal_relaxation_times": {"field along a": 82.3, "field along c": 350.0, "mean": 171.0}}, "HSE06": {"equal_mean_free_paths": {"field along a": -188.0, "field along c": 96.6, "mean": -93.1}, "equal_relaxation_times": {"field along a": 83.6, "field along c": 501.0, "mean": 223.0}}}, "largest_change_of_a_component_with_finer_meshes_and_sheets_in_r²SCAN": {"equal_mean_free_paths": {"1e-10_m3_C": 0.12, "percent_of_the_largest_component": 0.2}, "equal_relaxation_times": {"1e-10_m3_C": 0.43, "percent_of_the_largest_component": 0.2}}}, "copper_calculated_likewise": {"Hall_coefficient_at_295_K_1e-10_m3_C": {"with_the_phonons'_scattering": {"r²SCAN": -0.399, "PBEsol": -0.389, "RPBE": -0.477}, "equal_mean_free_paths": {"r²SCAN": -0.357, "PBEsol": -0.358, "LAK": -0.35, "HSE06": -0.375}, "equal_relaxation_times": {"r²SCAN": -0.452, "PBEsol": -0.453, "LAK": -0.444, "HSE06": -0.472}}, "transverse_magnetoresistance_at_100_T_nm_percent": {"r²SCAN": 0.027, "PBEsol": 0.027, "LAK": 0.027, "HSE06": 0.028}}, "structure_in_r²SCAN": {"conventional_cell": {"lengths_A": [4.1925, 4.1925, 8.2945], "angles_deg": [90.0, 90.0, 120.0]}, "primitive_vectors_A": [[4.1925, 0.0, 0.0], [-2.0962, 3.6308, 0.0], [0.0, 0.0, 8.2945]], "fractional_sites": [["Ca", 0.0, 0.0, 0.0], ["Ca", 0.0, 0.0, 0.5], ["Zn", 0.3333, 0.6667, 0.25], ["Zn", 0.6667, 0.3333, 0.75], ["Si", 0.3333, 0.6667, 0.75], ["Si", 0.6667, 0.3333, 0.25]]}, "notes_on_the_results": {"doubts": ["In HSE06 its Fermi surface is small, so a slight shift of its bands or slight doping could change these values greatly.", "The mean Hall coefficient's sign depends on the scattering: r²SCAN's for equal paths is the opposite of that for equal times, and so may be wrong."]}, "run_times": ["r²SCAN relaxation of the crystal, with a search for lower electronic states, in our DFT code (6 atoms): 52 s on 32 vCPUs (AMD EPYC 9755).", "r²SCAN Fermi sheets at 295 K, with their orbits in a magnetic field, in our DFT code (6 atoms): 48 s on 16 vCPUs (Intel Xeon).", "r²SCAN Fermi sheets at 0 K, with their orbits in a magnetic field, in our DFT code, 2 runs (6 atoms): 11 to 40 s each on 16 vCPUs (Intel Xeon).", "PBEsol Fermi sheets at 295 K, with their orbits in a magnetic field, in our DFT code (6 atoms): 114 s on 16 vCPUs (Intel Xeon).", "PBEsol Fermi sheets at 0 K, with their orbits in a magnetic field, in our DFT code (6 atoms): 10 s on 16 vCPUs (Intel Xeon).", "LAK Fermi sheets at 295 K, with their orbits in a magnetic field, in our DFT code (6 atoms): 21 s on 16 vCPUs (AMD EPYC).", "LAK Fermi sheets at 0 K, with their orbits in a magnetic field, in our DFT code (6 atoms): 10 s on 16 vCPUs (AMD EPYC).", "HSE06 Fermi sheets at 295 K, with their orbits in a magnetic field, in our DFT code (6 atoms): 38 s on 16 vCPUs (AMD EPYC).", "HSE06 Fermi sheets at 0 K, with their orbits in a magnetic field, in our DFT code (6 atoms): 22 s on 16 vCPUs (Intel Xeon)."]}